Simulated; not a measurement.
{"formula": "K3In3OsO8", "space_group": "R-3m", "property": "relaxed structure and formation energy", "method": {"name": "r²SCAN", "program": "dft", "known_error": "On oxides and halides in our tests, it missed measured formation enthalpies by 0.07 eV per atom and volumes by 1% on average. Its competing phases and elements may have used any of our builds. Put on one zero, their energies agreed within 0.13 meV per atom in nine of ten, but about one magnetic run in fifty ended in another state."}, "notes": ["A learned potential took the relaxation's first steps, and DFT finished it. No distortion of lower symmetry was looked for, except any that an order of spins or orbitals brings, so the crystal may be unstable against one.", "The values with spin–orbit coupling rest on a further run, with no atom moved and the spins started along c. All the others leave it out.", "The hull is built from a list of measured and predicted phases of these elements, in the same method. Most of those were relaxed by a learned potential and then loosely by DFT, which in a few left the potential's cell as it was.", "In our tests the cohesive energies of 22 transition metals missed by 0.4 eV per atom on average, and a compound carries its elements' errors in proportion.", "A label such as O1 counts that element's sites, in the structure's order.", "The formation energy is relative to bcc K, tetragonal In, hcp Os and O₂ molecules.", "Our list of phases has no other structure of this formula, so none was compared.", "Its gap is called direct or indirect in the zone of the magnetic cell, which is twice as large as the crystal's primitive cell and folds its bands.", "With spin–orbit coupling a gap in r²SCAN is usually too narrow, so it needn't be nearer the real one than the gap without.", "The magnetic orders were compared without spin–orbit coupling, which is strong on Os, and can change which is lowest.", "r²SCAN can choose the wrong magnetic order, or give one to a crystal that really has none."], "caution": "Some of these results are doubtful; see the notes after them.", "values": {"formation_energy_eV_per_atom": -1.652, "energy_above_hull_meV_per_atom": 56, "cohesive_energy_eV_per_atom": 4.36, "band_gap_eV": 0.48, "gap_is_direct": false, "least_direct_gap_eV": 0.57, "density_g_per_cm3": 5.72, "volume_Å3_per_atom": 15.11, "magnetic_order": "antiferromagnetic", "kind_of_order_is_decided_in_this_method": false, "net_moment_μB_per_formula_unit": 0.0, "formation_energy_with_spin_orbit_eV_per_atom": -1.651, "band_gap_with_spin_orbit_eV": 0.21, "dimensions_of_bonding": 3, "is_polar": false, "nearest_neighbours_Å": {"Os–O": 2.04, "In–O": 2.2, "K–O": 2.7}, "neighbours": {"K": "6 O (2 at 2.70 and 4 at 2.72 Å)", "In": "6 O (2 at 2.20 and 4 at 2.22 Å) [InO₆ octahedron, angles 76 to 104°]", "Os": "6 O at 2.04 Å [OsO₆ octahedron, angles 84 to 96°]", "O1": "3 In at 2.20 Å and 3 K at 2.70 Å", "O2": "1 Os at 2.04 Å, 2 In at 2.22 Å and 2 K at 2.72 Å"}, "shortest_distances_of_other_pairs_Å": {"K–K": 3.27, "In–In": 3.27, "In–Os": 3.27, "K–In": 3.6, "K–Os": 3.6}, "lowest_mixture_of_other_formulas": [{"formula": "KInO2", "space_group": "R-3m", "share_of_atoms": 0.444, "formation_energy_eV_per_atom": -1.816, "structure_is_from": "the Materials Project"}, {"formula": "K2OsO4", "space_group": "Amm2", "share_of_atoms": 0.311, "formation_energy_eV_per_atom": -1.574, "structure_is_from": "our own calculations"}, {"formula": "In2O3", "space_group": "Ia-3", "share_of_atoms": 0.222, "formation_energy_eV_per_atom": -1.851, "structure_is_from": "the Materials Project"}, {"formula": "Os", "share_of_atoms": 0.022}], "energy_above_that_mixture_meV_per_atom": 56}, "structure": {"cell": {"a": 6.537, "c": 18.37}, "sites": [["K", "9d", 0.5, 0, 0.5], ["In", "9e", 0.5, 0, 0], ["Os", "3a", 0, 0, 0], ["O", "6c", 0, 0, 0.2721], ["O", "18h", 0.1552, 0.8448, 0.0568]], "relaxed_in": "r²SCAN", "before_relaxation": {"source": "a calculated one from the Alexandria database", "space_group": "R-3m", "cell": {"a": 6.636, "c": 18.639}, "sites": [["K", "9d", 0.5, 0, 0.5], ["In", "9e", 0.5, 0, 0], ["Os", "3a", 0, 0, 0], ["O", "6c", 0, 0, 0.2721], ["O", "18h", 0.1525, 0.8475, 0.057]]}}, "notes_on_the_results": {"notes": ["The lowest orders that were compared lie within 1 meV per magnetic atom of each other, so in this method the crystal would order only below about 10 K, if at all, unless other pairs of spins couple more strongly.", "Through its 6 O, In shares edges with 4 In and 2 Os. Through its 6 O, Os shares edges with 6 In. That count leaves out K.", "The magnetic order is undecided, since the lowest states are too close to rank with confidence.", "The gap depends on the order: in r²SCAN and on the same k-points, another state, with a net moment of 2.0 μB per formula unit, has a gap that is 0.05 eV narrower.", "Without a U, the gap in r²SCAN of a compound with moments on an open d shell can be several times too narrow.", "By the formula's charges, its Os has four 5d electrons, and in an octahedron spin–orbit coupling usually leaves such an ion with no moment (J = 0). So the real crystal may well have no moments on Os, and no order of them. In our tests K₂OsBr₆ and Ba₂YIrO₆ kept their moments even with the coupling, though both are really non-magnetic (Warzanowski et al., doi:10.1103/PhysRevB.108.125120, 2023; and Hammerath et al., arXiv:1707.06027, 2017)."]}, "run_times": {"relaxation_and_ground_state": ["The learned potential PET-MAD, first guess at the structure, which DFT may not use (15 atoms): 15 s on 4 vCPUs (Intel Xeon).", "r²SCAN single point, 4 runs: from 10 s (15 atoms, 4×4×4 k-mesh, light settings) to 27 s (30 atoms, 32 k-points, spin-polarised, light settings) on 4 vCPUs (Intel Xeon), summing to 79 s.", "r²SCAN single point, 5 runs (spin-polarised): from 6 s (15 atoms, 200 k-points) to 33 s (30 atoms, 100 k-points) on 16 vCPUs, summing to 84 s.", "r²SCAN relaxation (15 atoms, 108 k-points, spin-polarised, 5 steps): 12 s on 16 vCPUs (Intel Xeon).", "r²SCAN single point with band energies, 3 runs (30 atoms, spin-polarised): from 29 s (30 k-points, bands at 10 k-points) to 83 s (100 k-points, bands at 78 k-points) on 16 vCPUs (Intel Xeon), summing to 2.8 min.", "r²SCAN+SOC single point with band energies, 2 runs (30 atoms, 30 k-points): 1.7 min (with a search for the band edges over many further k-points) and 2.0 min (bands at 10 k-points) on 16 vCPUs (Intel Xeon).", "Together these used 2.3 vCPU-hours."]}}